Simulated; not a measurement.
{"formula": "CaGa4Al", "space_group": "P6/mmm", "property": "optical response and colour of a metal", "method": {"name": "r²SCAN", "program": "dft", "known_error": "In our tests on 21 metals, its reflectance near 633 nm missed the measured one by 4 percentage points in the median, but by 19 to 28 in copper, TiN and AuAl₂, and in an earlier test by 38 in VN."}, "notes": ["The spectrum is that of independent particles, without local fields or spin–orbit coupling. The free electrons' damping isn't calculated, but taken as 0.1 eV. The transitions between bands are smeared by 0.1 eV, and their lifetimes, which would smooth peaks and dips, are left out.", "A reflectance is a flat surface's at normal incidence, and the colour is that of its mirror reflection in daylight. They and ε are means over polarisations. The film is free-standing and has that mean ε, and the sunlight is AM1.5G. The sphere is far smaller than the wavelength, and a value for a range is a mean over photon energy. The dip is the lowest clear local minimum from 390 to 750 nm, and its place is only rough.", "The lowest plasmon is taken as the first energy at which ε₁ rises through zero with an ε₂ under 2, or under 5 if that zero is sharp. The strongest peak of energy loss can lie far higher. Over 8 eV ε₁ often grazes zero, so the plasmon can be many eV wide, and another zero could have counted. Its energy hasn't been tested against measurement."], "structure": {"cell": {"a": 4.489, "c": 6.54}, "sites": [["Ca", "1a", 0, 0, 0], ["Ga", "4h", "1/3", "2/3", 0.2891], ["Al", "1b", 0, 0, 0.5]], "relaxed_in": "r²SCAN", "starting_structure": "a calculated one from the Alexandria database"}, "values": {"unscreened_plasma_energy_of_free_electrons_eV": 7.63, "least_unscreened_plasma_energy_over_polarisations_eV": 5.16, "polarisation_of_plasmon_and_onset": "across c", "lowest_plasmon_eV": 13.6, "interband_onset_eV": null, "reflectance_percent": {"450 nm": 79, "550 nm": 74, "633 nm": 74, "650 nm": 73}, "permittivity_at_633_nm": {"ε1": -25, "ε2": 35}, "dip_in_reflectance": {"wavelength_nm": 720, "reflectance_percent": 71}, "interband_ε2": {"0.5 eV": 87, "0.75 eV": 41, "1 eV": 42, "1.25 eV": 44, "1.5 eV": 30, "2 eV": 32, "3 eV": 11, "5 eV": 5.0}, "plasmonic_quality_−ε1/ε2_at_633_nm": 0.71, "colour_CIELAB": {"L*": 89, "a*": 1, "b*": -4, "C*": 4}, "sunlight_absorbed_by_an_opaque_piece_percent": 23, "daylight_through_a_10_nm_film_percent": 13, "width_of_hyperbolic_range_eV": 0.0, "absorption_of_a_small_sphere_in_water_um2_per_um3": {"400 to 700 nm": 7.0, "700 to 1350 nm": 2.5}, "mean_interband_ε2_from_800_to_2500_nm": 44}, "ground_state": {"method": "r²SCAN", "program": "dft", "energy_above_hull_meV_per_atom": 103, "magnetic_order": "none"}, "notes_on_the_results": {"notes": ["The free electrons' plasma energy is 7.63 eV (8.6 across c and 5.2 along c). The plasmon is given for light polarised across c, where the crystal conducts best. With the transitions between bands, the lowest plasmon lies at 13.60 eV, where that polarisation's ε₁ rises through zero and ε₂, with the free electrons' part, is 0.09.", "For light polarised across c, the ε₂ of the transitions between bands is already over 1 at 0.3 eV, the lowest energy that is looked at, so no onset is given. A clear window, in which it stays under 1 just above the plasmon, is looked for only where the plasmon lies under 5 eV.", "At 633 nm, by axis, ε is −34 + 41i across c and −6.5 + 23i along c. Depending on the polarisation, it reflects 79% across c and 62% along c, a contrast of 18 points by the unrounded values.", "Between 0.5 and 5 eV, a small sphere of it in water absorbs with its most prominent peak at 2.19 eV, where its cross-section for each volume is 6.3 μm² per μm³ and ε is 0.25 + 18i for the polarisation that absorbs most. By 5 eV that cross-section has risen further, to 73. The sphere's plasmon needs ε₁ near −3.5 and a small ε₂.", "From 0.83 eV to 1.20 eV, ε₁ is negative for one polarisation and positive for another, and that is the widest of several such stretches. But to count as hyperbolic it has to be larger in size than ε₂ in both, and no such range is 0.05 eV wide. Within that stretch it comes nearest at 0.96 eV, where ε is −82 + 57i across c and 22 + 25i along c."]}, "run_times": {"this_property": ["r²SCAN single point with independent-particle optics (6 atoms, 700 k-points, 74 bands, k·p interpolation between the k-points): 50 s on 4 vCPUs (AMD EPYC)."]}}